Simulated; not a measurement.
{"formula": "Rb2Hg3Sn2S8", "space_group": "P2_1/c", "property": "electric field gradients and quadrupole couplings", "method": {"name": "r²SCAN+rVV10", "program": "dft", "known_error": "These runs use's own PAW data, which differ from the ground state's."}, "notes": ["The gradients are for atoms at rest. Vzz is the tensor's principal value of largest size. A coupling is the size of eQVzz/h, for the isotope's tabulated quadrupole moment Q (Stone, IAEA, INDC(NDS)-0833, 2021). A site's number counts its element's sites in the structure's order.", "Spin–orbit coupling is left out, which can move the gradients at and beside Hg and Sn. In our tests it moved some heavy elements' by next to nothing, and Bi's in Bi₂Se₃ by over half.", "The remaining notes are on the crystal's structure and ground state.", "The gap in r²SCAN+rVV10 is typically 20 to 30% too narrow, by our tests."], "caution": "Some of these results are doubtful; see the notes after them.", "values": {"sites": {"Rb": {"Vzz_1e21_V_per_m2": 1.85, "asymmetry": 0.38, "isotope": "87Rb", "quadrupole_coupling_size_MHz": 5.97, "highest_NQR_line_MHz": 3.06}, "Hg1": {"Vzz_1e21_V_per_m2": -71.0, "asymmetry": 0.14, "Vzz_axis": "towards a neighbouring S", "isotope": "201Hg", "quadrupole_coupling_size_MHz": 664, "highest_NQR_line_MHz": 333}, "Hg2": {"Vzz_1e21_V_per_m2": -40.8, "asymmetry": 0.46, "Vzz_axis": "towards a neighbouring S", "isotope": "201Hg", "quadrupole_coupling_size_MHz": 382, "highest_NQR_line_MHz": 198}, "Sn": {"Vzz_1e21_V_per_m2": -7.03, "asymmetry": 0.86}, "S1": {"Vzz_1e21_V_per_m2": -16.2, "asymmetry": 0.46, "isotope": "33S", "quadrupole_coupling_size_MHz": 27.1, "highest_NQR_line_MHz": 14.0}, "S2": {"Vzz_1e21_V_per_m2": -16.0, "asymmetry": 0.27, "isotope": "33S", "quadrupole_coupling_size_MHz": 26.8, "highest_NQR_line_MHz": 13.6}, "S3": {"Vzz_1e21_V_per_m2": -15.5, "asymmetry": 0.5, "isotope": "33S", "quadrupole_coupling_size_MHz": 26.0, "highest_NQR_line_MHz": 13.5}, "S4": {"Vzz_1e21_V_per_m2": 13.6, "asymmetry": 0.67, "isotope": "33S", "quadrupole_coupling_size_MHz": 22.8, "highest_NQR_line_MHz": 12.2}}}, "structure": {"cell": {"a": 10.151, "b": 6.551, "c": 13.314, "beta": 96.74}, "sites": [["Rb", "4e", 0.2296, 0.154, 0.3109], ["Hg", "2a", 0, 0, 0], ["Hg", "4e", 0.5008, 0.7111, 0.3897], ["Sn", "4e", 0.2791, 0.6883, 0.081], ["S", "4e", 0.0729, 0.7024, 0.6415], ["S", "4e", 0.2664, 0.6818, 0.4105], ["S", "4e", 0.27, 0.1787, 0.5743], ["S", "4e", 0.4645, 0.6747, 0.6812]], "relaxed_in": "r²SCAN+rVV10", "starting_structure": "a calculated one from the Materials Project"}, "ground_state": {"method": "r²SCAN+rVV10", "program": "dft", "energy_above_hull_meV_per_atom": 8, "magnetic_order": "none"}, "notes_on_the_results": {"notes": ["We haven't compared a gradient at Hg1 and Hg2 with measurement, so the known error doesn't cover it.", "Where the asymmetry is near 1, Vzz's sign and axis say little."]}, "run_times": {"this_property": ["r²SCAN+rVV10 single point with electric field gradients (30 atoms, 48 k-points): 1.9 min on 4 vCPUs (Intel Xeon)."]}}